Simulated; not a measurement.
{"formula": "Li2CuPtO4", "space_group": "P2/m", "property": "relaxed structure and formation energy", "method": {"name": "r²SCAN", "program": "our DFT code", "known_error": "On oxides and halides in our tests, it missed measured formation enthalpies by 0.07 eV per atom and volumes by 1% on average. Its competing phases and elements may have used any of our builds. Put on one zero, their energies agreed within 0.13 meV per atom in nine of ten, but about one magnetic run in fifty ended in another state."}, "notes": ["A learned potential took the relaxation's first steps, and DFT finished it. No distortion of lower symmetry was looked for, except any that an order of spins or orbitals brings, so the crystal may be unstable against one.", "The values with spin–orbit coupling rest on a further run, with no atom moved and the spins started along c. All the others leave it out. In our tests on six compounds, our DFT code and VASP differed by 0.01 eV per atom on average in the coupling's effect on the formation energy.", "The hull is built from a list of measured and predicted phases of these elements, in the same method. Most of those were relaxed by a learned potential and then loosely by DFT, which in a few left the potential's cell as it was.", "In our tests the cohesive energies of 22 transition metals missed by 0.4 eV per atom on average, and a compound carries its elements' errors in proportion.", "A label such as Li1 counts that element's sites, in the structure's order.", "The formation energy is relative to bcc Li, fcc Cu, fcc Pt and O₂ molecules.", "Our list of phases has no other structure of this formula, so none was compared.", "r²SCAN binds monovalent Cu in oxides too weakly against divalent Cu and the metal, by about 0.1 eV for each Cu atom in our test against measurement. So it makes Cu₂O unstable against CuO and Cu, though the real one is stable.", "Its gap is called direct or indirect in the zone of the magnetic cell, which is 4 times as large as the crystal's primitive cell and folds its bands.", "r²SCAN can choose the wrong magnetic order, or give one to a crystal that really has none."], "caution": "Some of these results are doubtful; see the notes after them.", "values": {"formation_energy_eV_per_atom": -1.273, "energy_above_hull_meV_per_atom": 41, "cohesive_energy_eV_per_atom": 4.28, "band_gap_eV": 1.31, "gap_is_direct": false, "least_direct_gap_eV": 1.39, "density_g_per_cm3": 7.24, "volume_Å3_per_atom": 9.65, "magnetic_order": "antiferromagnetic", "kind_of_order_is_decided_in_this_method": true, "net_moment_μB_per_formula_unit": 0.0, "formation_energy_with_spin_orbit_eV_per_atom": -1.284, "band_gap_with_spin_orbit_eV": 1.31, "dimensions_of_bonding": 3, "is_polar": false, "nearest_neighbours_Å": {"Cu–O": 1.97, "Pt–O": 2.03, "Li–O": 2.08}, "neighbours": {"Li1": "6 O (2 at 2.08 and 4 at 2.15 Å) [LiO₆ octahedron, angles 84 to 96°]", "Li2": "6 O (4 at 2.08 and 2 at 2.64 Å) [LiO₆ octahedron, uneven bonds, angles 83 to 97°]", "Cu": "6 O (4 at 1.97 and 2 at 2.58 Å)", "Pt": "6 O at 2.03 Å [PtO₆ octahedron]", "O1": "2 Pt at 2.03 Å, 3 Li at 2.08 Å and 1 Cu at 2.58 Å", "O2": "2 Cu at 1.97 Å, 1 Pt at 2.03 Å and 3 Li (2 at 2.15 and 1 at 2.64 Å)"}, "shortest_distances_of_other_pairs_Å": {"Li–Cu": 2.83, "Li–Pt": 2.83, "Li–Li": 2.93, "Cu–Cu": 2.93, "Pt–Pt": 2.93, "Cu–Pt": 3.16}, "lowest_mixture_of_other_formulas": [{"formula": "Li2PtO3", "space_group": "C2", "share_of_atoms": 0.75, "formation_energy_eV_per_atom": -1.495, "structure_is_from": "the Materials Project"}, {"formula": "CuO", "space_group": "C2/c", "share_of_atoms": 0.25, "formation_energy_eV_per_atom": -0.771, "structure_is_from": "the Materials Project"}], "energy_above_that_mixture_meV_per_atom": 41}, "structure": {"cell": {"a": 5.302, "b": 2.927, "c": 5.665, "beta": 118.57}, "sites": [["Li", "1a", 0, 0, 0], ["Li", "1h", 0.5, 0.5, 0.5], ["Cu", "1c", 0, 0, 0.5], ["Pt", "1e", 0.5, 0.5, 0], ["O", "2m", 0.447, 0, 0.2197], ["O", "2n", 0.0675, 0.5, 0.7568]], "relaxed_in": "r²SCAN", "before_relaxation": {"source": "a calculated one from the Alexandria database", "space_group": "P2/m", "cell": {"a": 5.401, "b": 2.964, "c": 5.68, "beta": 116.71}, "sites": [["Li", "1a", 0, 0, 0], ["Li", "1h", 0.5, 0.5, 0.5], ["Cu", "1c", 0, 0, 0.5], ["Pt", "1e", 0.5, 0.5, 0], ["O", "2m", 0.4362, 0, 0.2166], ["O", "2n", 0.0806, 0.5, 0.7585]]}}, "notes_on_the_results": {"notes": ["Through its 6 O, Li1 shares edges with 6 Li, 2 Cu and 4 Pt, and corners with 6 Cu. Through its 6 O, Li2 shares edges with 6 Li, 4 Cu and 2 Pt, and corners with 6 Pt. Through its 6 O, Cu shares edges with 6 Li, 2 Cu and 4 Pt, and corners with 6 Li. Through its 6 O, Pt shares edges with 6 Li, 4 Cu and 2 Pt, and corners with 6 Li.", "In rougher runs, whose k-points may differ, another magnetic order lies only 2.3 meV per Cu above the one that is given, and has a gap in r²SCAN that is about 0.4 eV narrower.", "A non-collinear magnetic order, of which none was calculated, is likely to be lower.", "In its magnetic order, a distortion shifts atoms by up to 0.07 Å, which is averaged out in the structure that is given.", "Without a U, the gap in r²SCAN of a compound with moments on an open d shell can be several times too narrow."]}, "run_times": {"relaxation_and_ground_state": ["The learned potential PET-MAD, first guess at the structure, which DFT may not use (8 atoms): 11 s on 4 vCPUs (AMD EPYC).", "Our DFT code, r²SCAN single point, 10 runs (8 atoms): from 10 s (120 k-points, spin-polarised) to 23 s (480 k-points, spin-polarised) on 4 vCPUs (Intel Xeon), summing to 2.2 min.", "Our DFT code, r²SCAN single point, 15 runs (spin-polarised): from 6 s (16 atoms, 120 k-points, light settings) to 32 s (32 atoms, 144 k-points) on 16 vCPUs (Intel Xeon), summing to 3.9 min.", "Our DFT code, r²SCAN relaxation, 2 runs (spin-polarised): 16 s (8 atoms, 240 k-points, 8 steps) and 27 s (32 atoms, 32 k-points, 7 steps) on 16 vCPUs (Intel Xeon).", "Our DFT code, r²SCAN single point with band energies, 4 runs (32 atoms, spin-polarised): from 11 s (24 k-points, bands at 14 k-points) to 94 s (144 k-points, bands at 131 k-points) on 16 vCPUs (Intel Xeon), summing to 3.3 min.", "Our DFT code, r²SCAN+SOC single point with band energies (32 atoms, 24 k-points, bands at 14 k-points): 64 s on 16 vCPUs (Intel Xeon).", "Together these used 2.5 vCPU-hours."]}}